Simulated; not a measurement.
{"material": "Ruddlesden–Popper Ca₃Ti₂O₇, stress-free", "wanted": "its permittivity, soft modes and gap, as a capacitor's dielectric", "series": ["Ruddlesden–Popper A₃Ti₂O₇, stress-free: A changes", "Ruddlesden–Popper Caₙ₊₁TiₙO₃ₙ₊₁, stress-free: n changes", "Ruddlesden–Popper Ca₃M₂O₇, stress-free: M changes"], "method": "Plane-wave PAW DFT in VASP 6.6.1 (a patched build, r10), at 0 K and without spin, in a neutral periodic cell, Ca₆Ti₄O₁₄. It has a cutoff of 600 eV, mostly the GW potentials, a correction for Pulay stress, and 16 k-points, moved a quarter of a step off Γ. The learned potential PET-MAD searched for distortions from 34 shaken starts, and PBEsol relaxed its lowest minimum. Each functional relaxed the atoms and the lattice itself, and went on downhill wherever a vibration at Γ was unstable, alone or with a strain, whose stiffness was taken from the learned potential. So only distortions with this cell's period were tried. Force constants are by central differences: along all 69 directions in PBEsol, and along the soft and polar ones (10 in r²SCAN+rVV10 and 11 in the LDA) in the others, with PBEsol's between the rest. Optical permittivities and Born charges are by perturbation theory, which VASP doesn't have for meta-GGAs. So each permittivity that is labelled r²SCAN+rVV10 has that functional's structure and forces, but PBEsol's optical part and Born charges on that structure. For fields of 1 MV/cm, the atoms are relaxed at fixed strain under the field's forces on their zero-field Born charges, with the symmetry that the field leaves. Gaps are on a finer mesh through Γ. A hybrid's is for the r²SCAN+rVV10 structure, as PBEsol's gap there plus the hybrid's change from it on a coarse mesh. The dielectric-dependent hybrid is PBE0 with its share of exact exchange set to 1 over PBEsol's mean optical permittivity there.", "definitions": "Permittivities are relative and at fixed strain, for one domain with classical ions at 0 K, and have no part from moving walls, hopping defects or carriers. a, b and c are the conventional axes of the ideal Ruddlesden–Popper structure, as this cell deforms them. Where it shears them, values along a, b and c are along the three perpendicular directions that lie nearest to them. A mean is a third of the trace. A numerical range is for every force constant being 0.1 eV/Å² stiffer or softer, and a permittivity is given as over a value where a direction that carries a dipole is too flat to resolve. The permittivity between two fields is the change in electric displacement over the change in field, each applied to the relaxed cell. An axis's soft mode is the lowest transverse vibration that gives at least a tenth of the ions' permittivity along it, or else the one that gives most. Where several give about a tenth, a slight change in the forces can change which that is. A negative frequency is an imaginary one. A polar distortion is one that allows a polarisation which the ions on their ideal sites wouldn't, and may be only a dopant's off-centring. Shifts are from the nearest ideal sites, less the anions' mean shift. Their polarisation has no part from the electrons, and includes that of the atoms that move around a dopant or vacancy, which isn't ferroelectricity. Space groups hold within 0.012 Å, and coordinations are Hoppe's effective ones. A cell's framework is the bonds of the cations on Ti's sites, up to 1.3 times each one's mean length. The cell counts as its phase while it keeps most of the ideal framework's bonds, gains few others, and keeps roughly its shape, so it may be tilted, distorted, or rebuilt around a dopant.", "known_errors": ["Against measurements, where the first method is judged by marks that were set beforehand. In these checks alone, a cell with any polar distortion counts as having a 1/ε of 0, since none of the measured crystals is ferroelectric.", "1/ε of titanates and KTaO₃ at room temperature, in r²SCAN+rVV10, PBEsol and the LDA: 5 values are off by a mean 46%, 61% and 32%, or with signs −43%, −61% and −12% (mark 20%). That misses. Scored again afterwards, with each polar cell's own permittivity: 5 values are off by a mean 36%, 42% and 32%, or with signs −33%, −41% and −12%.", "1/ε of rutile, titanates and BaZrO₃ under 50 K, in r²SCAN+rVV10, PBEsol and the LDA: 6 values are off by a mean 32%, 49% and 31%, or with signs −27%, −49% and −2.7% (mark 20%). That misses.", "1/ε between undoped oxides or their axes, in r²SCAN+rVV10, PBEsol and the LDA: 20 changes are off by 23%, 24% and 26% of their mean size (mark 50%); the sign is right in 20, 20 and 20 of 20 (mark 80%). That passes. Scored again afterwards, with each polar cell's own permittivity: 20 changes are off by 24%, 26% and 26% of their mean size; the sign is right in 20, 19 and 20 of 20.", "Whether a crystal, alloy or strained film is ferroelectric when cold, in r²SCAN+rVV10, PBEsol and the LDA: it's right in 17, 15 and 17 of 19 (mark 80%). That passes.", "SrTiO₃'s permittivity between ±1 MV/cm at room temperature, from a fit that is probably extrapolated, and which of two directions in rutile a field lowers more, in r²SCAN+rVV10, PBEsol and the LDA: 1 value is off by 39%, 54% and 17%, or with signs 39%, 54% and 17% (mark 30%); the sign is right in 1, 1 and 1 of 1 (mark 100%). That misses.", "Undoped oxides' soft modes at room temperature, in r²SCAN+rVV10, PBEsol and the LDA: 11 values are off by a mean 17%, 27% and 15%, or with signs −14%, −27% and −9% (mark 15%). That misses.", "Undoped oxides' lattice constants at room temperature, in r²SCAN+rVV10, PBEsol and the LDA: 12 values are off by a mean 0.2%, 0.3% and 1.2%, or with signs −0.2%, −0.3% and −1.2% (mark 0.5%). That passes.", "Undoped oxides' optical permittivity, which for the first method is PBEsol's on its structure, in r²SCAN+rVV10, PBEsol and the LDA: 7 values are off by a mean 15%, 16% and 15%, or with signs 15%, 16% and 15% (mark 10%). That misses.", "Undoped oxides' gaps, mostly optical ones, in HSE06, the dielectric-dependent hybrid, r²SCAN+rVV10, PBEsol and the LDA: 18 values are off by a mean 8%, 6%, 29%, 42% and 40%, or with signs −2.6%, 3.0%, −29%, −42% and −40% (mark 10%); 11 changes are off by 38%, 20%, 38%, 48% and 43% of their mean size (mark 50%); the sign is right in 10, 11, 10, 9 and 10 of 11 (mark 80%). That passes.", "A ferroelectric cell's permittivity is that of one frozen domain. So a dopant or strain that makes it more polar can lower it here, and yet raise it at room temperature, by bringing the Curie point nearer. No such permittivity has a check against measurements.", "A finer k-mesh moved a soft mode's force constant by up to 0.1 eV/Å² in rutile, anatase and SrTiO₃, which is about 3% of a permittivity of 100, and 30% of one of 1,000. Equivalent axes can differ by as much. Four cases were repeated whole on finer meshes, which moved their gaps by under 1%.", "In the first 63 repeats in Quantum ESPRESSO, with other potentials, PBEsol's 1/ε differed by a median 3%. Soft crystals differed more: KTaO₃'s permittivity was about 330 here and 2,500 there, and BaO's 109 and 75.", "The learned potential slightly favours polar forms. Of the first 135 cells that were searched again from another seed, two ended lower, by 1 and 4 meV per formula unit. "], "doubts": ["Some of these results are doubtful; see the notes after them."], "static_permittivity_along_a_b_c": {"r²SCAN+rVV10": [94.0, 94.0, 25.8], "PBEsol": [90.6, 90.6, 26.6], "LDA": [75.5, 75.5, 24.6]}, "mean_static_permittivity": {"r²SCAN+rVV10": 71.3, "PBEsol": 69.2, "LDA": 58.5}, "principal_static_permittivities": {"r²SCAN+rVV10": [25.8, 92.8, 95.2], "PBEsol": [26.6, 83.0, 98.1], "LDA": [24.6, 72.0, 79.1]}, "optical_permittivity_along_a_b_c": {"PBEsol on the r²SCAN+rVV10 structure": [5.51, 5.51, 5.25], "PBEsol": [5.47, 5.47, 5.23], "LDA": [5.53, 5.53, 5.27]}, "along b (the most polarisable axis in PBEsol)": {"static_permittivity's_numerical_range": {"r²SCAN+rVV10": [90.1, 98.3], "PBEsol": [86.9, 94.6], "LDA": [73.1, 78.2]}, "permittivity_between_fields_of_±1_MV_per_cm": {"r²SCAN+rVV10": 94.3, "PBEsol": 101, "LDA": 76.1}, "polarisation_gained_in_each_field_uC_per_cm2": {"r²SCAN+rVV10": [6.6, 9.92], "PBEsol": [6.12, 11.55], "LDA": [5.67, 7.63]}, "energy_stored_in_each_field_J_per_cm3": {"r²SCAN+rVV10": [3.04, 5.13], "PBEsol": [2.8, 6.32], "LDA": [2.69, 3.95]}}, "soft_mode_along_a_b_c_per_cm": {"r²SCAN+rVV10": [127, 127, 217], "PBEsol": [128, 128, 212], "LDA": [136, 136, 223]}, "its_share_of_the_ions'_permittivity": {"r²SCAN+rVV10": [0.28, 0.28, 0.24], "PBEsol": [0.37, 0.37, 0.29], "LDA": [0.16, 0.16, 0.26]}, "the_cell's_lowest_and_highest_optical_vibration_per_cm": {"PBEsol": [105, 787]}, "gap_eV": {"r²SCAN+rVV10": 2.92, "PBEsol": 2.56, "LDA": 2.55, "HSE06": 4.11, "dielectric-dependent hybrid": 4.23}, "dielectric-dependent_hybrid's_share_of_exact_exchange": 0.184, "space_group": {"r²SCAN+rVV10": "Cmc2_1, with a polar distortion", "PBEsol": "Cmc2_1, with a polar distortion", "LDA": "Cmc2_1, with a polar distortion"}, "a_b_c_A": {"r²SCAN+rVV10": [3.824, 3.824, 19.354], "PBEsol": [3.827, 3.827, 19.256], "LDA": [3.787, 3.787, 19.07]}, "angles_deg": {"r²SCAN+rVV10": [90.0, 90.0, 90.4], "PBEsol": [90.0, 90.0, 90.6], "LDA": [90.0, 90.0, 90.7]}, "volume_per_formula_unit_A3": {"r²SCAN+rVV10": 141.48, "PBEsol": 140.99, "LDA": 136.7}, "mean_polar_shift_of_Ti_along_a_b_c_A": {"r²SCAN+rVV10": [-0.038, 0.038, 0.0], "PBEsol": [-0.053, 0.053, 0.0], "LDA": [-0.041, 0.041, 0.0]}, "polarisation_of_the_ions'_shifts_by_formal_charges_uC_per_cm2": {"r²SCAN+rVV10": 11.2, "PBEsol": 14.5, "LDA": 12.8}, "mean_angle_at_the_anions_that_join_octahedra_deg": {"r²SCAN+rVV10": 156.2, "PBEsol": 155.5, "LDA": 154.8}, "what_explains_them_in_r²SCAN+rVV10": {"by_element": {"Ca": {"mean_bond_A": 2.419, "shortest_bond_A": 2.272, "coordination": 6.6, "largest_shift_A": 0.25, "mean_PBEsol_born_charge_along_a_b_c_e": [2.38, 2.38, 2.62]}, "Ti": {"mean_bond_A": 1.951, "shortest_bond_A": 1.921, "coordination": 6.0, "largest_shift_A": 0.09, "mean_PBEsol_born_charge_along_a_b_c_e": [6.74, 6.74, 5.78]}, "O": {"largest_shift_A": 0.45, "mean_PBEsol_born_charge_along_a_b_c_e": [-2.94, -2.94, -2.77]}}, "framework's_bonds": {"ideal": 24, "lost": 0, "new": 0}, "valence_edge": {"over_the_mean_potential_at_the_oxygen_cores_eV": 121.75, "elements'_shares": {"O": 0.96}}, "conduction_edge": {"over_the_mean_potential_at_the_oxygen_cores_eV": 124.67, "elements'_shares": {"Ti": 0.94}}}, "wholly_in_r²SCAN+rVV10": {"method": "The same structure and force constants, with r²SCAN+rVV10's own optical permittivity and Born charges, from finite fields on a k-mesh of their own. In tests in PBEsol, such meshes made the optical permittivity 2 to 3% too low.", "static_permittivity_along_a_b_c": [89.7, 89.7, 24.9], "optical_permittivity_along_a_b_c": [4.94, 4.94, 4.78]}, "r²SCAN+rVV10_structure": {"cell_A": [[3.81, 3.81, 0.0], [3.838, -3.838, 0.0], [-1.905, -1.905, -9.677]], "fractional_positions": {"Ca": "0.1793 0.4637 0.3754; 0.9962 0.5386 0.0000; 0.6961 0.9637 0.3754; 0.3207 0.9637 0.6246; 0.5038 0.0386 0.0000; 0.8039 0.4637 0.6246", "Ti": "0.4003 0.4961 0.8009; 0.0997 0.9961 0.1991; 0.9006 0.9961 0.8009; 0.5994 0.4961 0.1991", "O": "0.1784 0.2132 0.7763; 0.0978 0.7132 0.7763; 0.3654 0.5209 0.6046; 0.4022 0.2132 0.2237; 0.7053 0.2935 0.8316; 0.1346 0.0209 0.3954; 0.7392 0.0209 0.6046; 0.0715 0.9865 0.0000; 0.3216 0.7132 0.2237; 0.6262 0.7935 0.8316; 0.7947 0.7935 0.1684; 0.8738 0.2935 0.1684; 0.7608 0.5209 0.3954; 0.4285 0.4865 0.0000"}}, "notes_on_the_results": {"doubts": ["In r²SCAN+rVV10, PBEsol and the LDA the cell is polar, so its permittivity may be a frozen ferroelectric's, and far from that at room temperature."]}, "run_times": ["a search with the learned potential PET-MAD, 3 runs (16 to 24 atoms): 34 to 93 s each on 16 vCPUs (AMD EPYC, Intel Xeon).", "PBEsol relaxation in VASP, 6 runs (16 to 24 atoms): 96 to 354 s each on 16 vCPUs (AMD EPYC, Intel Xeon).", "PBEsol forces on displaced atoms in VASP, 7 runs (16 to 24 atoms): 248 to 992 s each on 16 vCPUs (AMD EPYC, Intel Xeon).", "r²SCAN+rVV10 relaxation in VASP, 3 runs (16 to 24 atoms): 630 to 1,079 s each on 16 vCPUs (AMD EPYC).", "PBEsol permittivity and Born charges by perturbation theory in VASP, 4 runs (16 to 24 atoms): 528 to 2,050 s each on 16 vCPUs (AMD EPYC).", "r²SCAN+rVV10 forces on displaced atoms in VASP, 7 runs (16 to 24 atoms): 498 to 1,145 s each on 16 vCPUs (AMD EPYC, Intel Xeon).", "r²SCAN+rVV10 relaxation under constant forces in VASP, 2 runs (24 atoms): 1,283 to 1,782 s each on 16 vCPUs (AMD EPYC).", "r²SCAN+rVV10 levels on a fine mesh in VASP (24 atoms): 382 s on 16 vCPUs (AMD EPYC).", "PBEsol relaxation under constant forces in VASP, 2 runs (24 atoms): 425 to 452 s each on 16 vCPUs (AMD EPYC).", "PBEsol levels on a fine mesh in VASP, 4 runs (16 to 24 atoms): 101 to 195 s each on 16 vCPUs (AMD EPYC, Intel Xeon).", "LDA relaxation in VASP, 3 runs (16 to 24 atoms): 141 to 341 s each on 16 vCPUs (AMD EPYC).", "LDA forces on displaced atoms in VASP, 5 runs (16 to 24 atoms): 131 to 970 s each on 16 vCPUs (AMD EPYC).", "LDA permittivity and Born charges by perturbation theory in VASP (24 atoms): 1,512 s on 16 vCPUs (AMD EPYC).", "LDA relaxation under constant forces in VASP, 2 runs (24 atoms): 276 to 351 s each on 16 vCPUs (AMD EPYC).", "LDA levels on a fine mesh in VASP (24 atoms): 204 s on 16 vCPUs (AMD EPYC).", "HSE06 single point in VASP, 3 runs (16 to 24 atoms): 238 to 724 s each on 32 vCPUs (AMD EPYC, Intel Xeon).", "dielectric-dependent hybrid single point in VASP (24 atoms): 546 s on 32 vCPUs (AMD EPYC).", "r²SCAN+rVV10 permittivity and Born charges in finite fields in VASP (24 atoms): 2,127 s on 32 vCPUs (AMD EPYC)."]}